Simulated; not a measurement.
{"formula": "LaYPdGa", "space_group": "Amm2", "property": "electric field gradients and quadrupole couplings", "method": {"name": "r²SCAN", "program": "our DFT code", "known_error": "In our tests on 74 crystals, 83 quadrupole couplings of various elements lay typically 10% from the measured ones, and within 25% four times in five, though small ones can be far off."}, "notes": ["The gradients are for atoms at rest. Vzz is the tensor's principal value of largest size. A coupling is the size of eQVzz/h, for the isotope's tabulated quadrupole moment Q (Stone, IAEA, INDC(NDS)-0833, 2021).", "The gradient at Pd is what is left of large parts that cancel. In our repeats of gradients over 0.3 × 10²¹ V/m² that passed our other checks, our DFT code's and VASP's sizes differed by over a quarter at 3 of 36 sites of Pd and 12 of 55 of Pt."], "caution": "Some of these results are doubtful; see the notes after them.", "structure": {"cell": {"a": 4.499, "b": 4.365, "c": 10.244}, "sites": [["La", "2a", 0, 0, 0], ["Y", "2b", 0.5, 0, 0.2842], ["Pd", "2a", 0, 0, 0.7224], ["Ga", "2b", 0.5, 0, 0.583]], "relaxed_in": "r²SCAN", "starting_structure": "a calculated one from the Alexandria database"}, "values": {"sites": {"La": {"Vzz_1e21_V_per_m2": 10.2, "asymmetry": 0.11, "isotope": "139La", "quadrupole_coupling_size_MHz": 50.9, "highest_NQR_line_MHz": 10.9}, "Y": {"Vzz_1e21_V_per_m2": -0.95, "asymmetry": 0.36}, "Pd": {"Vzz_1e21_V_per_m2": 14.8, "asymmetry": 0.91, "isotope": "105Pd", "quadrupole_coupling_size_MHz": 236, "highest_NQR_line_MHz": 63.3}, "Ga": {"Vzz_1e21_V_per_m2": -1.38, "asymmetry": 0.74, "Vzz_axis": "along b", "isotope": "69Ga", "quadrupole_coupling_size_MHz": 5.7, "highest_NQR_line_MHz": 3.1}}}, "ground_state": {"method": "r²SCAN", "program": "our DFT code", "energy_above_hull_meV_per_atom": 66, "magnetic_order": "none"}, "notes_on_the_results": {"notes": ["By Löwdin's projections, Ga's p orbital along the axis of Vzz holds 0.87 electrons, and the two across it 0.88 each on average. These counts move charge from anions to cations, so they compare only between sites with like neighbours, and to about 0.03 electron. In our tests an imbalance of under 0.2 electron followed the gradient poorly.", "At La, Y and Pd, a coarser mesh of k-points may change the gradient by up to a quarter, or by 0.04 × 10²¹ V/m² where it is small.", "Where the asymmetry is near 1, Vzz's sign and axis say little."]}, "run_times": {"this_property": ["Our DFT code, r²SCAN single point with electric field gradients, 2 runs (4 atoms): 22 s (3,840 k-points) and 48 s (10,164 k-points) on 16 vCPUs (AMD EPYC).", "Our DFT code, r²SCAN single point (4 atoms, 2,160 k-points): 57 s on 4 vCPUs (AMD EPYC).", "Together these used 22 vCPU-minutes."]}}